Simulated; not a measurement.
{"formula": "CaLuCuSe2S", "space_group": "Cmcm", "property": "orbital make-up of the electronic states", "method": {"name": "r²SCAN, with Löwdin's projections of the states", "program": "our DFT code", "known_error": "In our tests on 61 crystals, our DFT code and VASP agreed within 0.05 eV on a centre and 1 point on a share nine times in ten, but another choice of orbitals often changes a share by 10 to 60% of itself, and typically moves a centre by 0.1 eV, or by 0.3 for an early metal's d and 0.7 for a metal's p."}, "notes": ["Our DFT code projects the states on free atoms' orbitals, made orthogonal by Löwdin's method, and our own script averages over energy, so counts and shares are approximate.", "A shell's centre is the mean energy of the middle 80% of its filled states, over all its element's atoms, and its marks are the means around their 10% and 90% points. Its count includes its share of the bonds, so a formally empty shell has one too.", "Energies are from the valence-band top, and states are counted down to −12 eV, or −17 for Lu 5d, Se 4p and S 3p. A shell may have gaps between its marks, so its centre is a mean and needn't be a level. Weight in a distant band can pull a mark far out, and the centre too.", "The shares of the highest filled and the lowest empty state are means over any states that are degenerate with them. Those within 0.3 eV can differ, since a flatter band nearby can outweigh that state.", "The rest of the states lies in shells that aren't named, such as most elements' outer s, or in no orbital, as between the atoms. Most metals' empty p shells aren't projected on, so their neighbours' counts and shares take in part of that weight.", "The empty d shell of Ca is projected on for the shares, and not for the counts.", "The d shells of Ca and Lu are wide enough to take in part of the neighbours' states, so their weight in the filled states can be too high.", "r²SCAN puts Lu's filled 4f levels too high, so their centre is too shallow.", "These states are calculated without spin–orbit coupling, which would split Lu 4f and Se 4p.", "The remaining notes are on the crystal's structure and ground state.", "r²SCAN puts Cu's and Ag's filled d levels too high, so such a compound's gap is typically 0.6 to 1.1 eV too narrow, and can close."], "values": {"filled_shells": {"Lu 5d": {"electrons_per_atom": 2.1, "centre_eV": null, "lower_mark_eV": null, "upper_mark_eV": -1.2}, "Lu 4f": {"electrons_per_atom": 14.0, "centre_eV": -4.82, "lower_mark_eV": -4.9, "upper_mark_eV": -4.7}, "Cu 3d": {"electrons_per_atom": 9.7, "centre_eV": -2.09, "lower_mark_eV": -3.7, "upper_mark_eV": -0.8}, "Se 4p": {"electrons_per_atom": 4.9, "centre_eV": -2.79, "lower_mark_eV": -4.6, "upper_mark_eV": -0.9}, "S 3p": {"electrons_per_atom": 5.0, "centre_eV": -3.72, "lower_mark_eV": -5.2, "upper_mark_eV": -1.0}}, "shares_within_0.3_eV_of_the_valence_band_top_percent": {"Se 4p": 40, "Cu 3d": 33, "S 3p": 20, "Lu 5d": 3, "Ca 3d": 1, "the rest": 2}, "shares_within_0.3_eV_of_the_conduction_band_bottom_percent": {"Lu 5d": 54, "Ca 3d": 25, "Se 4p": 5, "Cu 3d": 5, "S 3p": 3, "the rest": 8}, "shares_of_the_highest_filled_state_percent": {"Se 4p": 51, "Cu 3d": 27, "S 3p": 18, "Lu 4f": 1, "the rest": 3}, "shares_of_the_lowest_empty_state_percent": {"Lu 5d": 53, "Ca 3d": 25, "Cu 3d": 7, "Se 4p": 4, "S 3p": 3, "the rest": 8}}, "structure": {"cell": {"a": 3.917, "b": 12.984, "c": 10.095}, "sites": [["Ca", "4c", 0, 0.2581, 0.25], ["Lu", "4a", 0, 0, 0], ["Cu", "4c", 0, 0.5212, 0.25], ["Se", "8f", 0, 0.3564, 0.567], ["S", "4c", 0, 0.9208, 0.25]], "relaxed_in": "r²SCAN", "starting_structure": "a calculated one from the Open Quantum Materials Database"}, "ground_state": {"method": "r²SCAN", "program": "our DFT code", "energy_above_hull_meV_per_atom": 1, "magnetic_order": "none"}, "notes_on_the_results": {"notes": ["Part of Lu 5d lies far down, among the s bands, which pull its lower mark down to −13.0 eV, and can pull its centre too, which comes out at −4.32 eV, so neither is given as a value."]}, "run_times": {"this_property": ["Our DFT code, r²SCAN single point with density of states, 2 runs (12 atoms, 147 k-points, 1,350-point k-mesh for the density of states): 33 to 62 s each on 16 vCPUs.", "Of these, the runs added for the analysis of the shells (methods run: r²SCAN) used 8.8 vCPU-minutes.", "Of these, the runs added for the analysis of the band edges (methods run: r²SCAN) used 17 vCPU-minutes.", "A calculation may also rest on runs that weren't added for it."]}}